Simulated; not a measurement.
{"material": "amorphous Zr₀.₉Zn₀.₁O₁.₃₈N₀.₃₅ on Si", "family": "amorphous insulators on silicon, germanium and other cubic channels", "design": {"channel": "Si", "host": "Zr", "guest": "Zn", "share": 0.1, "nitrogen": 0.2}, "what": "one periodic stack of amorphous Zr₀.₉Zn₀.₁O₁.₃₈N₀.₃₅ and Si(001), with two interfaces", "formula": "Zn4Zr38N18O69Si88", "method": "A stack is periodic, with two abrupt interfaces on Si(001), and has no native oxide, interlayer, hydrogen or fixed charge. The insulator has just enough extra anions to take the electrons of the faces' cut bonds. The insulator was melted and quenched between the faces by the learned potential PET-MAD, with every mass set to 25 u, under restraints that keep the channel whole, its back bonds free of anions, the anions apart and the film unpolarised. Then r²SCAN relaxed it for up to about eight steps at one k-point, with the channel's inner planes held, and lined up the two sides by the potentials at their atoms. The insulator's edges are medians over 6 cells of the glass alone, which PET-MAD quenched and r²SCAN relaxed. They are from PBE0 with 1/ε∞ of exact exchange, in one snapshot of PET-MAD's zero-point and 300 K vibrations. The channel's edges are HSE06's at r²SCAN's lattice, with the valence edge raised as spin–orbit coupling raises r²SCAN's. The code is our DFT code, but for the channel's lattice and spin–orbit shift and the glass's ε∞, which are VASP's.", "check_against_measurements": {"summary": "This method failed its check, against internal photoemission from one group on 12 channels and photoemission from seven groups on silicon. Between channels, a change in the insulator's conduction edge over the channel's valence edge was 0.68 eV off (root mean square), where 0.5 was allowed and predicting no change gives 0.70. A change of insulator was 0.69 eV off for electrons, against 0.64, and 0.87 for holes, against 0.92. Without silica, both were about twice as far off as predicting no change. Against internal photoemission, the conduction edges of insulators other than silica lay 0.5 eV too low on silicon, on average, and 0.5 eV too high on germanium. Barriers for holes were 0.7 eV too high on average, and Al₂O₃'s and HfO₂'s on silicon 0.9 to 2.3 eV too high. Nine of the alloy channels weren't compared, SiGe among them. The channel's gap, which the barrier for electrons subtracts, is unchecked, as are the density, the permittivity and the bonds.", "properties": {}}, "caveats": ["The potential feels no long-range field, and it sets where the ions near the interface end up, and so the interface's dipole. Melting eight pairs again in r²SCAN moved their mean barriers by up to 0.7 eV, and the standard errors leave that out.", "A stack has a gap if r²SCAN gives it over 0.3 eV at its one k-point. The others are averaged in, and the mean is unsound if they are the majority.", "By our own rule, a cell is partly crystallised if its cations' strongest Bragg peak is over half a perfect crystal's. Glassy ones have 0.15 to 0.4 of it, and some lie between.", "The hybrid's gaps of these glasses can miss those of real films by about 2 eV either way. Silica's is 9.9 eV against a measured 8.9 (Afanas'ev and Stesmans, 2000)."], "why_null": "On silicon, melts by this potential put the conduction edges of Al₂O₃, AlN and ZrO₂ 0.9 to 1.7 eV below those from internal photoemission, so such melts' barriers are left null where the cations are mostly Al or mostly Zr.", "against_photoemission": "This very pair wasn't compared. In the check's ZrO₂ on Si, the insulator's conduction edge over the channel's valence edge is 0.57 eV below the median of 3 series of measurements (whose values span 1.0 eV), and the barrier for holes is 0.30 eV above the median of 3 series of measurements (whose values span 0.6 eV). Nitrogen moves the valence edge, and this design may miss by another amount.", "this_stack": {"electron_barrier_ev": null, "hole_barrier_ev": null, "r2scan_gap_at_one_k_point_ev": 1.175}, "mean_of_all_stacks": {"electron_barrier_ev": null, "hole_barrier_ev": null, "percent_with_a_gap": 100.0}, "partly_crystallised": false, "strongest_bragg_peak_of_the_cations": 0.2, "mean_atom_of_the_channel_faces": {"bonds_to_insulator_anions": 2.0, "bonds_to_insulator_cations": 0.0, "bonds_along_the_face": 0.0, "share_with_under_four_bonds": 0.0}, "largest_force_left_ev_angstrom": 0.083, "quench_ps": 13.8, "structure_from_learned_potential": {"lattice_angstrom": [[10.88, 0.0, 0.0], [0.0, 10.88, 0.0], [0.0, 0.0, 29.638]], "sites_fractional": [["Si", 0.0005, 0.0162, 0.4623], ["Si", 0.2329, 0.211, 0.4638], ["Si", 0.0197, 0.5298, 0.4657], ["Si", 0.2294, 0.7352, 0.4558], ["Si", 0.5221, 0.0274, 0.455], ["Si", 0.7406, 0.2245, 0.4604], ["Si", 0.5247, 0.5232, 0.4557], ["Si", 0.7223, 0.7405, 0.4629], ["Si", 0.1275, 0.3746, 0.4216], ["Si", 0.3705, 0.1233, 0.411], ["Si", 0.116, 0.8781, 0.4149], ["Si", 0.3757, 0.6268, 0.412], ["Si", 0.6343, 0.3747, 0.4151], ["Si", 0.8749, 0.123, 0.4108], ["Si", 0.6252, 0.8771, 0.4127], ["Si", 0.8765, 0.6335, 0.4182], ["Si", 0.0032, 0.2553, 0.3694], ["Si", 0.2471, 0.9956, 0.3671], ["Si", 0.9964, 0.7519, 0.3681], ["Si", 0.2482, 0.4956, 0.3694], ["Si", 0.5012, 0.2542, 0.3681], ["Si", 0.7508, 0.9984, 0.3662], ["Si", 0.4992, 0.7532, 0.3667], ["Si", 0.7562, 0.5028, 0.3692], ["Si", 0.125, 0.125, 0.3212], ["Si", 0.375, 0.375, 0.3212], ["Si", 0.125, 0.625, 0.3212], ["Si", 0.375, 0.875, 0.3212], ["Si", 0.625, 0.125, 0.3212], ["Si", 0.875, 0.375, 0.3212], ["Si", 0.625, 0.625, 0.3212], ["Si", 0.875, 0.875, 0.3212], ["Si", 0.0, 0.0, 0.2753], ["Si", 0.25, 0.25, 0.2753], ["Si", 0.0, 0.5, 0.2753], ["Si", 0.25, 0.75, 0.2753], ["Si", 0.5, 0.0, 0.2753], ["Si", 0.75, 0.25, 0.2753], ["Si", 0.5, 0.5, 0.2753], ["Si", 0.75, 0.75, 0.2753], ["Si", 0.125, 0.375, 0.2294], ["Si", 0.375, 0.125, 0.2294], ["Si", 0.125, 0.875, 0.2294], ["Si", 0.375, 0.625, 0.2294], ["Si", 0.625, 0.375, 0.2294], ["Si", 0.875, 0.125, 0.2294], ["Si", 0.625, 0.875, 0.2294], ["Si", 0.875, 0.625, 0.2294], ["Si", 0.0, 0.25, 0.1835], ["Si", 0.25, 0.0, 0.1835], ["Si", 0.0, 0.75, 0.1835], ["Si", 0.25, 0.5, 0.1835], ["Si", 0.5, 0.25, 0.1835], ["Si", 0.75, 0.0, 0.1835], ["Si", 0.5, 0.75, 0.1835], ["Si", 0.75, 0.5, 0.1835], ["Si", 0.125, 0.125, 0.1377], ["Si", 0.375, 0.375, 0.1377], ["Si", 0.125, 0.625, 0.1377], ["Si", 0.375, 0.875, 0.1377], ["Si", 0.625, 0.125, 0.1377], ["Si", 0.875, 0.375, 0.1377], ["Si", 0.625, 0.625, 0.1377], ["Si", 0.875, 0.875, 0.1377], ["Si", 0.001, 0.0034, 0.0938], ["Si", 0.2549, 0.2439, 0.0919], ["Si", 0.9981, 0.5005, 0.0898], ["Si", 0.2545, 0.7474, 0.0913], ["Si", 0.5033, 0.0009, 0.0876], ["Si", 0.7457, 0.2545, 0.0885], ["Si", 0.4967, 0.5005, 0.0921], ["Si", 0.753, 0.7478, 0.089], ["Si", 0.124, 0.3642, 0.0486], ["Si", 0.3831, 0.1356, 0.0401], ["Si", 0.1345, 0.8855, 0.0496], ["Si", 0.3733, 0.6184, 0.0438], ["Si", 0.6153, 0.3848, 0.0421], ["Si", 0.8801, 0.125, 0.0464], ["Si", 0.63, 0.872, 0.0409], ["Si", 0.8779, 0.624, 0.0393], ["Si", 0.0239, 0.2241, 0.9982], ["Si", 0.2417, 0.0186, 0.9984], ["Si", 0.9938, 0.7885, 0.003], ["Si", 0.2395, 0.4811, 0.9993], ["Si", 0.4616, 0.3009, 0.9915], ["Si", 0.7813, 0.986, 0.9985], ["Si", 0.5237, 0.7196, 0.9973], ["Si", 0.7221, 0.517, 0.9915], ["Zr", 0.3304, 0.4916, 0.77], ["Zr", 0.9792, 0.1048, 0.8109], ["N", 0.3605, 0.2964, 0.7527], ["O", 0.2098, 0.9013, 0.7593], ["O", 0.896, 0.8882, 0.6121], ["N", 0.088, 0.4607, 0.6367], ["O", 0.3841, 0.6107, 0.7088], ["O", 0.3103, 0.0667, 0.6872], ["O", 0.4215, 0.7764, 0.963], ["O", 0.316, 0.3525, 0.6608], ["Zr", 0.4052, 0.0397, 0.8863], ["Zr", 0.4041, 0.398, 0.8991], ["O", 0.0533, 0.3229, 0.5609], ["Zr", 0.719, 0.6179, 0.9014], ["O", 0.1115, 0.1873, 0.6563], ["O", 0.286, 0.4937, 0.5856], ["Zr", 0.2685, 0.7654, 0.9269], ["N", 0.3469, 0.3974, 0.9704], ["N", 0.278, 0.4194, 0.8347], ["O", 0.3772, 0.8493, 0.8771], ["O", 0.084, 0.0607, 0.5886], ["Zn", 0.4397, 0.8405, 0.5401], ["O", 0.0134, 0.4618, 0.8694], ["O", 0.996, 0.3301, 0.7128], ["O", 0.8839, 0.8101, 0.7059], ["O", 0.4678, 0.4645, 0.5009], ["O", 0.1454, 0.164, 0.7705], ["Zr", 0.0341, 0.7628, 0.6271], ["O", 0.5487, 0.0829, 0.7435], ["O", 0.6565, 0.8363, 0.6033], ["N", 0.2091, 0.8042, 0.6036], ["Zr", 0.5164, 0.7203, 0.7366], ["O", 0.6919, 0.7972, 0.7688], ["O", 0.884, 0.6093, 0.641], ["O", 0.464, 0.9853, 0.5041], ["O", 0.772, 0.8003, 0.8824], ["N", 0.9942, 0.2651, 0.9434], ["Zr", 0.1849, 0.3055, 0.6081], ["O", 0.427, 0.8306, 0.7809], ["N", 0.1263, 0.7624, 0.8695], ["O", 0.8206, 0.2501, 0.5056], ["O", 0.9034, 0.6394, 0.9177], ["Zr", 0.6879, 0.221, 0.9186], ["O", 0.7882, 0.4096, 0.5978], ["O", 0.9511, 0.4966, 0.512], ["O", 0.3087, 0.1671, 0.5959], ["O", 0.7393, 0.8092, 0.5112], ["Zr", 0.5962, 0.152, 0.8121], ["N", 0.9183, 0.9953, 0.5109], ["O", 0.2412, 0.6511, 0.7993], ["Zr", 0.7746, 0.9376, 0.5587], ["O", 0.2091, 0.012, 0.8523], ["O", 0.8641, 0.1125, 0.7065], ["O", 0.5342, 0.299, 0.5701], ["Zr", 0.9616, 0.8172, 0.901], ["O", 0.7239, 0.2916, 0.8564], ["O", 0.5482, 0.1444, 0.6497], ["O", 0.6679, 0.6569, 0.6986], ["N", 0.7684, 0.5497, 0.8239], ["Zr", 0.256, 0.8411, 0.8239], ["Zr", 0.0589, 0.8154, 0.7327], ["Zn", 0.7519, 0.9755, 0.8719], ["O", 0.0841, 0.7846, 0.9569], ["O", 0.9639, 0.944, 0.7715], ["Zn", 0.8738, 0.3978, 0.8347], ["O", 0.3231, 0.2199, 0.5076], ["O", 0.4636, 0.8672, 0.6934], ["O", 0.7001, 0.9468, 0.6816], ["Zr", 0.4668, 0.4911, 0.5673], ["O", 0.1226, 0.526, 0.9672], ["N", 0.7741, 0.4417, 0.9431], ["Zr", 0.1014, 0.121, 0.9054], ["Zr", 0.2664, 0.5335, 0.6637], ["O", 0.0432, 0.6515, 0.5713], ["N", 0.5233, 0.2693, 0.9397], ["O", 0.822, 0.4884, 0.7219], ["O", 0.2759, 0.7981, 0.5033], ["O", 0.9007, 0.2642, 0.7925], ["N", 0.6833, 0.3243, 0.6743], ["Zr", 0.2343, 0.002, 0.6253], ["Zr", 0.8159, 0.2879, 0.73], ["O", 0.8869, 0.8825, 0.9782], ["O", 0.1388, 0.6257, 0.4801], ["Zr", 0.7996, 0.642, 0.7638], ["Zr", 0.7824, 0.9503, 0.7423], ["Zr", 0.9593, 0.1617, 0.5424], ["O", 0.5163, 0.5588, 0.779], ["N", 0.6357, 0.6376, 0.9686], ["Zr", 0.5544, 0.9588, 0.6393], ["O", 0.5553, 0.5103, 0.8819], ["N", 0.1862, 0.4673, 0.7246], ["Zr", 0.009, 0.5124, 0.7001], ["O", 0.0844, 0.9263, 0.6701], ["O", 0.9849, 0.6506, 0.7605], ["Zr", 0.7162, 0.5049, 0.6558], ["O", 0.6251, 0.0624, 0.5728], ["O", 0.6217, 0.1328, 0.4733], ["N", 0.9537, 0.0114, 0.8781], ["N", 0.5965, 0.0692, 0.8788], ["Zr", 0.1876, 0.27, 0.7152], ["O", 0.56, 0.529, 0.6227], ["O", 0.7649, 0.0552, 0.8007], ["O", 0.2748, 0.9766, 0.9452], ["Zr", 0.3828, 0.985, 0.7415], ["Zr", 0.229, 0.6798, 0.5557], ["Zr", 0.9553, 0.0622, 0.6462], ["Zr", 0.9683, 0.4559, 0.9357], ["Zr", 0.5217, 0.2506, 0.7114], ["O", 0.4087, 0.0746, 0.8144], ["Zr", 0.2738, 0.2277, 0.82], ["O", 0.0874, 0.2213, 0.8509], ["O", 0.6233, 0.6292, 0.472], ["O", 0.4255, 0.6729, 0.5564], ["Zr", 0.6826, 0.2378, 0.6089], ["Zr", 0.1664, 0.5663, 0.8546], ["O", 0.2956, 0.5881, 0.9038], ["Zn", 0.7599, 0.7807, 0.6558], ["O", 0.4847, 0.2961, 0.8421], ["O", 0.126, 0.1118, 0.9833], ["N", 0.8449, 0.1343, 0.5969], ["O", 0.7421, 0.0745, 0.9571], ["Zr", 0.9567, 0.4837, 0.5814], ["O", 0.1153, 0.6809, 0.6838], ["O", 0.4051, 0.9618, 0.5918], ["N", 0.6422, 0.3012, 0.7657], ["Zr", 0.4451, 0.1367, 0.5523], ["O", 0.3031, 0.2014, 0.8924], ["O", 0.1071, 0.1266, 0.4797], ["Zr", 0.6104, 0.4355, 0.8193]]}, "structure_after_r2scan": {"lattice_angstrom": [[10.88, 0.0, 0.0], [0.0, 10.88, 0.0], [0.0, 0.0, 29.638]], "sites_fractional": [["Si", 0.9992, 0.0187, 0.4624], ["Si", 0.2303, 0.2113, 0.4625], ["Si", 0.0168, 0.5289, 0.4656], ["Si", 0.2274, 0.7333, 0.4543], ["Si", 0.521, 0.0278, 0.4532], ["Si", 0.7368, 0.2271, 0.4597], ["Si", 0.5217, 0.5233, 0.4561], ["Si", 0.7193, 0.7401, 0.4626], ["Si", 0.1253, 0.3749, 0.4217], ["Si", 0.368, 0.1233, 0.4102], ["Si", 0.1135, 0.878, 0.4151], ["Si", 0.3739, 0.6251, 0.4117], ["Si", 0.6311, 0.3764, 0.415], ["Si", 0.8734, 0.1245, 0.4111], ["Si", 0.6245, 0.8764, 0.4122], ["Si", 0.8747, 0.6336, 0.4185], ["Si", 0.0025, 0.2547, 0.369], ["Si", 0.2459, 0.9944, 0.3667], ["Si", 0.9954, 0.7509, 0.3678], ["Si", 0.2467, 0.4944, 0.3689], ["Si", 0.5003, 0.2537, 0.3678], ["Si", 0.7509, 0.9986, 0.366], ["Si", 0.4982, 0.7518, 0.3664], ["Si", 0.7549, 0.5026, 0.369], ["Si", 0.125, 0.125, 0.3212], ["Si", 0.375, 0.375, 0.3212], ["Si", 0.125, 0.625, 0.3212], ["Si", 0.375, 0.875, 0.3212], ["Si", 0.625, 0.125, 0.3212], ["Si", 0.875, 0.375, 0.3212], ["Si", 0.625, 0.625, 0.3212], ["Si", 0.875, 0.875, 0.3212], ["Si", 0.0, 0.0, 0.2753], ["Si", 0.25, 0.25, 0.2753], ["Si", 0.0, 0.5, 0.2753], ["Si", 0.25, 0.75, 0.2753], ["Si", 0.5, 0.0, 0.2753], ["Si", 0.75, 0.25, 0.2753], ["Si", 0.5, 0.5, 0.2753], ["Si", 0.75, 0.75, 0.2753], ["Si", 0.125, 0.375, 0.2294], ["Si", 0.375, 0.125, 0.2294], ["Si", 0.125, 0.875, 0.2294], ["Si", 0.375, 0.625, 0.2294], ["Si", 0.625, 0.375, 0.2294], ["Si", 0.875, 0.125, 0.2294], ["Si", 0.625, 0.875, 0.2294], ["Si", 0.875, 0.625, 0.2294], ["Si", 0.0, 0.25, 0.1835], ["Si", 0.25, 0.0, 0.1835], ["Si", 0.0, 0.75, 0.1835], ["Si", 0.25, 0.5, 0.1835], ["Si", 0.5, 0.25, 0.1835], ["Si", 0.75, 0.0, 0.1835], ["Si", 0.5, 0.75, 0.1835], ["Si", 0.75, 0.5, 0.1835], ["Si", 0.125, 0.125, 0.1377], ["Si", 0.375, 0.375, 0.1377], ["Si", 0.125, 0.625, 0.1377], ["Si", 0.375, 0.875, 0.1377], ["Si", 0.625, 0.125, 0.1377], ["Si", 0.875, 0.375, 0.1377], ["Si", 0.625, 0.625, 0.1377], ["Si", 0.875, 0.875, 0.1377], ["Si", 0.0021, 0.0023, 0.0949], ["Si", 0.2535, 0.244, 0.0928], ["Si", 0.9993, 0.4999, 0.0905], ["Si", 0.2568, 0.7449, 0.0916], ["Si", 0.5043, 0.9988, 0.0886], ["Si", 0.7456, 0.2529, 0.0894], ["Si", 0.4968, 0.4983, 0.0909], ["Si", 0.7538, 0.7468, 0.0896], ["Si", 0.1247, 0.3648, 0.0489], ["Si", 0.3803, 0.131, 0.0424], ["Si", 0.1337, 0.8818, 0.0514], ["Si", 0.373, 0.6179, 0.0422], ["Si", 0.6142, 0.3761, 0.041], ["Si", 0.8795, 0.1229, 0.0484], ["Si", 0.6292, 0.8693, 0.0418], ["Si", 0.878, 0.6208, 0.04], ["Si", 0.0206, 0.2227, 0.0008], ["Si", 0.2361, 0.0173, 0.0016], ["Si", 0.9953, 0.7841, 0.0049], ["Si", 0.2444, 0.4766, 0.999], ["Si", 0.4586, 0.2855, 0.9917], ["Si", 0.7833, 0.9812, 0.0016], ["Si", 0.5252, 0.7203, 0.9967], ["Si", 0.7221, 0.514, 0.9932], ["Zr", 0.3283, 0.4879, 0.772], ["Zr", 0.9965, 0.084, 0.8126], ["N", 0.3557, 0.2961, 0.7553], ["O", 0.2111, 0.8904, 0.7552], ["O", 0.9012, 0.887, 0.606], ["N", 0.0813, 0.4412, 0.6386], ["O", 0.3887, 0.5882, 0.7098], ["O", 0.3388, 0.0245, 0.6749], ["O", 0.4327, 0.7833, 0.9602], ["O", 0.3029, 0.3391, 0.6627], ["Zr", 0.4213, 0.0508, 0.8964], ["Zr", 0.4017, 0.3944, 0.8996], ["O", 0.0531, 0.3201, 0.5603], ["Zr", 0.7219, 0.6105, 0.9036], ["O", 0.1089, 0.1696, 0.6648], ["O", 0.2885, 0.5045, 0.5906], ["Zr", 0.2705, 0.7698, 0.9285], ["N", 0.3529, 0.391, 0.9711], ["N", 0.2802, 0.4134, 0.839], ["O", 0.3637, 0.8673, 0.879], ["O", 0.0817, 0.0836, 0.5904], ["Zn", 0.4402, 0.8371, 0.5361], ["O", 0.015, 0.4595, 0.8714], ["O", 0.9903, 0.3277, 0.7156], ["O", 0.8941, 0.8356, 0.6937], ["O", 0.4649, 0.4636, 0.5013], ["O", 0.1464, 0.1636, 0.7716], ["Zr", 0.0278, 0.7579, 0.6247], ["O", 0.5217, 0.0788, 0.747], ["O", 0.656, 0.8405, 0.6054], ["N", 0.199, 0.8075, 0.5969], ["Zr", 0.5198, 0.703, 0.738], ["O", 0.6987, 0.7829, 0.7687], ["O", 0.8844, 0.6024, 0.6422], ["O", 0.4649, 0.9849, 0.5023], ["O", 0.7766, 0.7911, 0.8822], ["N", 0.9894, 0.2622, 0.9458], ["Zr", 0.1669, 0.2764, 0.6122], ["O", 0.4288, 0.8198, 0.7805], ["N", 0.1288, 0.7618, 0.872], ["O", 0.8112, 0.2543, 0.5064], ["O", 0.9051, 0.6364, 0.9214], ["Zr", 0.6847, 0.2088, 0.9204], ["O", 0.7883, 0.4009, 0.6002], ["O", 0.9474, 0.4956, 0.5119], ["O", 0.3086, 0.1632, 0.5945], ["O", 0.7364, 0.8097, 0.5111], ["Zr", 0.5888, 0.1371, 0.8134], ["N", 0.9151, 0.0001, 0.5109], ["O", 0.2408, 0.6463, 0.8023], ["Zr", 0.7683, 0.9391, 0.5587], ["O", 0.1692, 0.0082, 0.8378], ["O", 0.859, 0.1061, 0.7063], ["O", 0.5316, 0.2976, 0.5711], ["Zr", 0.9617, 0.8136, 0.9034], ["O", 0.7259, 0.2837, 0.8593], ["O", 0.549, 0.1412, 0.6527], ["O", 0.6712, 0.6501, 0.6991], ["N", 0.7716, 0.5313, 0.8281], ["Zr", 0.252, 0.8453, 0.8247], ["Zr", 0.0583, 0.8143, 0.728], ["Zn", 0.7595, 0.9682, 0.8701], ["O", 0.0857, 0.7794, 0.9591], ["O", 0.963, 0.9306, 0.7709], ["Zn", 0.8828, 0.3735, 0.8376], ["O", 0.3227, 0.2203, 0.5057], ["O", 0.4664, 0.8362, 0.6924], ["O", 0.6806, 0.9419, 0.6863], ["Zr", 0.4648, 0.4916, 0.568], ["O", 0.1285, 0.5193, 0.9659], ["N", 0.7746, 0.4408, 0.9447], ["Zr", 0.091, 0.1286, 0.9085], ["Zr", 0.2623, 0.522, 0.6642], ["O", 0.0477, 0.6373, 0.5731], ["N", 0.5083, 0.2341, 0.9397], ["O", 0.8186, 0.4787, 0.7245], ["O", 0.278, 0.7952, 0.5011], ["O", 0.8993, 0.2404, 0.7939], ["N", 0.6775, 0.3214, 0.6773], ["Zr", 0.2332, 0.9892, 0.6193], ["Zr", 0.8152, 0.2778, 0.7329], ["O", 0.888, 0.8783, 0.9805], ["O", 0.1361, 0.6255, 0.4801], ["Zr", 0.7953, 0.6242, 0.7686], ["Zr", 0.7814, 0.9415, 0.742], ["Zr", 0.9483, 0.1646, 0.5427], ["O", 0.5212, 0.5463, 0.7816], ["N", 0.6375, 0.635, 0.9699], ["Zr", 0.5394, 0.9589, 0.64], ["O", 0.5538, 0.4988, 0.8844], ["N", 0.1789, 0.469, 0.7277], ["Zr", 0.0027, 0.5089, 0.6994], ["O", 0.0943, 0.9194, 0.6658], ["O", 0.9727, 0.6566, 0.7551], ["Zr", 0.7147, 0.4984, 0.6567], ["O", 0.619, 0.0641, 0.5738], ["O", 0.6191, 0.1338, 0.4722], ["N", 0.95, 0.007, 0.8806], ["N", 0.6068, 0.0612, 0.8815], ["Zr", 0.1787, 0.2764, 0.7184], ["O", 0.5633, 0.5293, 0.6219], ["O", 0.7479, 0.0348, 0.8002], ["O", 0.2731, 0.9744, 0.9494], ["Zr", 0.381, 0.956, 0.7354], ["Zr", 0.2286, 0.6747, 0.5533], ["Zr", 0.951, 0.0488, 0.6477], ["Zr", 0.9692, 0.4553, 0.9372], ["Zr", 0.5166, 0.2464, 0.7143], ["O", 0.404, 0.069, 0.8255], ["Zr", 0.2711, 0.2167, 0.8223], ["O", 0.0818, 0.2234, 0.8531], ["O", 0.6201, 0.6294, 0.4728], ["O", 0.4246, 0.6724, 0.5552], ["Zr", 0.6776, 0.2338, 0.6106], ["Zr", 0.1709, 0.5647, 0.8582], ["O", 0.3021, 0.5913, 0.906], ["Zn", 0.7462, 0.7802, 0.658], ["O", 0.4843, 0.2837, 0.8464], ["O", 0.1226, 0.1117, 0.9862], ["N", 0.8397, 0.1274, 0.5984], ["O", 0.7441, 0.0715, 0.9608], ["Zr", 0.9561, 0.4745, 0.5815], ["O", 0.116, 0.673, 0.6802], ["O", 0.4056, 0.9553, 0.5876], ["N", 0.6378, 0.2864, 0.7685], ["Zr", 0.4429, 0.1377, 0.5501], ["O", 0.2868, 0.187, 0.8946], ["O", 0.1062, 0.1272, 0.4795], ["Zr", 0.6129, 0.4205, 0.8231]]}, "definitions": "The barrier for holes is the channel's valence edge less the insulator's, and that for electrons is the insulator's conduction edge less the channel's. By our own rule, the glass's valence edge passes over one filled level for every 20 anions, which in oxides usually puts it 0.2 to 0.7 eV under the highest, and with nitrogen can put it further. Its conduction edge passes over up to as many empty levels that are spread over fewer than ten atoms.", "run_times": ["r²SCAN and HSE06 on the channel's crystal in our DFT code (8 atoms): 26 s on 16 vCPUs (Intel Xeon).", "melt, quench and vibrations of the glass with PET-MAD, 6 runs (109 atoms): 1,376 to 2,894 s each on 4 vCPUs (AMD EPYC, Intel Xeon).", "r²SCAN relaxation of the glass in our DFT code, 6 runs (109 atoms): 301 to 935 s each on 16 vCPUs (Intel Xeon).", "levels of the glass in our DFT code, once with HSE06 and twice with dielectric-dependent PBE0, 6 runs (109 atoms): 356 to 609 s each on 16 vCPUs (AMD EPYC, Intel Xeon).", "melt and quench of the insulator on the channel with PET-MAD, 10 runs (217 atoms): 584 to 1,209 s each on 16 vCPUs (AMD EPYC, Intel Xeon).", "r²SCAN relaxation of the stack in our DFT code, 10 runs (217 atoms): 123 to 539 s each on 16 vCPUs (Intel Xeon)."]}